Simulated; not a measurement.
{"formula": "RuAsSe", "space_group": "P2_1", "property": "point defect", "of": {"defect": "interstitial H"}, "method": {"name": "DD-RSH-CAM supercell at one k-point, with the atoms held where r²SCAN left them after a search in PBEsol, and corrected for its size", "program": "VASP 6.6.1, with our DFT code for the band gap and the permittivities, and pydefect 0.10.1 for the correction", "known_error": "Hydrogen's levels were 0.13 eV from measured ones on average in eight semiconductors."}, "notes": ["Charges from +1 to −1 were calculated, in a supercell of 72 atoms whose images lie 11.5 Å apart. There, at one mean-value k-point, away from Γ, VASP relaxed 15 defect structures with PBEsol, and then, with r²SCAN, the best at each charge that the defect held. A relaxation stops, often at its first step in the second functional, once it is predicted to gain under 4 meV more in the first or 8 meV in the second, and that gain is counted. One that runs out of steps may have up to 50 meV left. The size correction (after Kumagai and Oba) uses a static permittivity of 23 to 26 by axis.", "Only its likeliest places were calculated, so a lower one may have been missed. Only the nearest neighbours are listed, so longer bonds may be left out."], "caution": "Some of these results are doubtful; see the notes after them.", "values": {"host_band_gap_eV": 1.52, "stable_charges": [1, 0], "transition_levels": [{"charges": "+1/0", "above_valence_band_eV": null, "below_conduction_band_eV": null}]}, "structure": {"cell": {"a": 6.12, "b": 6.09, "c": 6.201, "beta": 112.98}, "sites": [["Ru", "2a", 0.2243, 0, 0.4571], ["Ru", "2a", 0.2247, 0.4985, 0.9591], ["As", "2a", 0.1553, 0.1397, 0.0737], ["As", "2a", 0.3501, 0.6332, 0.3758], ["Se", "2a", 0.1603, 0.3748, 0.5672], ["Se", "2a", 0.3461, 0.8808, 0.8799]], "relaxed_in": "r²SCAN", "starting_structure": "a calculated one from the Open Quantum Materials Database"}, "ground_state": {"method": "r²SCAN", "program": "our DFT code", "energy_above_hull_meV_per_atom": 33, "magnetic_order": "none"}, "notes_on_the_results": {"notes": ["VASP then ran DD-RSH-CAM on two of the defect's structures and on the perfect cell, with the atoms held. Those are the states that were stable in r²SCAN or might become so, and the hybrid hasn't tested any other charge. The valence-band top is the perfect cell's highest level, moved by r²SCAN's step from its k-point to the true top, and the gap of 1.5 eV is DD-RSH-CAM's by our DFT code. DD-RSH-CAM's share of exact exchange falls from 100% at short range to 6% at long range, which is the inverse of the crystal's electronic permittivity, and is half way between at 0.3 Å. Where a band edge is made of d levels whose shell isn't full, DD-RSH-CAM's gap can be far too wide: by 1 to 3 eV in the monoxides from MnO to NiO (Liu et al., 2020, J. Phys.: Condens. Matter 32, 015502). In our tests it is 0.7 eV too wide in TiO₂, whose shell is empty, and in LiCoO₂, whose cobalt has no moment, it is 6.5 eV where HSE06 gives 4.2.", "A carrier is widely spread in the hybrid. In so small a cell its exchange with itself and the size correction then make its level too deep, so that isn't settled.", "As the Fermi level rises through the gap, the defect's charge goes from +1 to 0. (+1/0) isn't settled, and came out 1.22 eV above the valence-band top and 0.30 eV below the conduction-band bottom. No negative state was found to be stable in the gap.", "Counting from the valence-band top, the study from r²SCAN's energies, in HSE06's gap of 1.7 eV, has (+1/0) shallow, about 0.045 eV from the conduction-band bottom by a hydrogen-like model.", "At a charge of +1, it has 1 Ru at 1.59 Å. At a charge of 0, with one unpaired electron and 59% of the atoms' spin on two Ru, it has 1 Ru at 1.63 Å.", "At a charge of 0, DD-RSH-CAM leaves a force of 1.6 eV/Å, net of any in the perfect cell, on an atom, so that state might gain up to some tenths of an eV by relaxing. At a charge of 0 a carrier has a wide orbital, which in so small a cell gains up to 0.10 eV too much by exchange with itself, so it may be bound that much less.", "The remaining notes are on the crystal's structure and ground state.", "The crystal lies 33 meV per atom above another structure of this formula, one from our own calculations in space group P2_1/c.", "At its size, the gap in r²SCAN is typically 20 to 40% too narrow, by our tests, and can be under half the real one."]}, "run_times": {"this_property": ["Our DFT code, r²SCAN DFPT permittivity and Born charges with their ground state (12 atoms, 5×5×5 k-mesh, further k-points of its own for the field's response): 1.7 min on 16 vCPUs (Intel Xeon).", "Our DFT code, RPA@r²SCAN dielectric matrix at one q-point with its ground state (12 atoms, 4 k-points, 887 empty bands, 150 eV screening cutoff): 54 s on 16 vCPUs (Intel Xeon).", "Our DFT code, DD-RSH-CAM single point (12 atoms, 72 k-points): 4.7 min on 16 vCPUs (Intel Xeon).", "Our DFT code, DD-RSH-CAM's screened stand-in single point with band energies (12 atoms, 72 k-points, bands at 6 k-points): 9.2 min on 16 vCPUs (Intel Xeon).", "Our DFT code, r²SCAN single point (12 atoms, 48 k-points): 19 s on 4 vCPUs (Intel Xeon).", "Our DFT code, HSE06 single point with band energies (12 atoms, 72 k-points, bands at 6 k-points): 4.7 min on 16 vCPUs (Intel Xeon).", "Our DFT code, r²SCAN single point with band energies (12 atoms, 96 k-points, bands at 4 k-points): 29 s on 4 vCPUs (Intel Xeon).", "Our DFT code, r²SCAN DFPT Γ-point phonons, permittivity and Born charges with their ground state (12 atoms, 5×5×5 k-mesh, further k-points of its own for the field's response): 3.1 min on 16 vCPUs (Intel Xeon).", "pydefect, finite-size charge corrections, 16 runs: 1 to 3 s each on 4 vCPUs, summing to 33 s.", "Its runs, timed or not, include those on the perfect crystal, and the semilocal search for the defect's structures."]}}